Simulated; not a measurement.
{"formula": "SrY2Se4", "space_group": "Cmcm", "property": "phonon spectrum", "method": {"name": "harmonic phonons by finite displacements in r²SCAN+rVV10", "program": "The DFT code for the forces and phonopy 4.13 for the interpolation, with our own scripts for the force constants and sums", "known_error": "In our tests of r²SCAN on insulators without moments, the highest optical frequency at Γ, without any longitudinal shift, was typically 1.3% from the measured one (91 crystals) and the entropy at 298 K 1.2% (62), with nine in ten within about 6 and 4%, but one soft polar mode was 30% too low."}, "notes": ["The force constants are from frozen waves at 6 distinct wavevectors, on a superlattice that is at least 8 Å across.", "The LO–TO splitting is from Born charges and ε∞ found by perturbation theory with r²SCAN.", "The optical frequencies at Γ are without the shift of the longitudinal modes.", "The sums over the modes are given whether or not the crystal survives to each temperature, and leave out anharmonicity and thermal expansion.", "An instability between the calculated wavevectors could be missed, as could a weak one to a uniform strain.", "The Debye temperature is that of a Debye spectrum with the same mean frequency, and can lie far from the usual one, which rests on the sound waves.", "The dispersion's lines are in the reciprocal axes of the conventional cell, and run from Γ up to the wave that doubles the primitive cell. A point with * is interpolated, which is least sure for the lowest branches, and can make a real mode imaginary. At ζ = 0 the longitudinal modes have their shift for that direction. On a superlattice under 10 Å across, a low mode with * can be off by half or more, as one was in our test of HfVGe.", "Wavevectors q are in the reciprocal axes of the conventional cell. After ≡ comes the shortest equivalent one.", "The remaining notes are on the crystal's structure and ground state.", "The gap in r²SCAN+rVV10 is typically 20 to 30% too narrow, by our tests."], "caution": "Some of these results are doubtful; see the notes after them.", "values": {"has_imaginary_modes": null, "highest_frequency_cm-1": 255, "optical_frequencies_at_gamma_cm-1": [10, 42, 58, 65, 68, 73, 76, 81, 90, 91, 91, 94, 102, 119, 120, 130, 132, 134, 143, 146, 147, 148, 152, 154, 154, 155, 156, 159, 161, 169, 169, 179, 184, 187, 200, 201, 213, 229, 232], "highest_longitudinal_frequency_at_gamma_cm-1": 255, "frequencies_at_zone_boundary_cm-1": {"q = (0, 0, 1/2)": [22, 22, 26, 26, 48, 48, 63, 63, 67, 67, 92, 92, 93, 93, 104, 104, 114, 114, 131, 131, 143, 143, 146, 146, 148, 148, 155, 155, 158, 158, 161, 161, 170, 170, 176, 176, 206, 206, 209, 209, 248, 248], "q = (1, 0, 0) ≡ (0, 1, 0)": [23, 47, 48, 50, 57, 60, 61, 64, 66, 69, 69, 73, 77, 81, 97, 103, 121, 125, 128, 130, 135, 138, 139, 142, 148, 150, 151, 157, 158, 160, 163, 164, 167, 172, 182, 187, 200, 208, 224, 230, 231, 231], "q = (1, 0, 1/2) ≡ (0, 1, 1/2)": [30, 30, 48, 48, 59, 59, 67, 67, 69, 69, 75, 75, 76, 76, 106, 106, 115, 115, 129, 129, 131, 131, 143, 143, 144, 144, 154, 154, 162, 162, 164, 164, 176, 176, 187, 187, 201, 201, 218, 218, 237, 237], "q = (1/2, 1/2, 0)": [48, 51, 68, 70, 74, 75, 76, 80, 83, 89, 100, 103, 103, 104, 120, 120, 124, 125, 133, 139, 139, 144, 145, 145, 148, 149, 161, 165, 166, 167, 170, 172, 173, 177, 180, 183, 189, 192, 195, 208, 208, 212], "q = (1/2, 1/2, 1/2)": [50, 50, 70, 70, 75, 75, 78, 78, 86, 86, 102, 102, 102, 102, 120, 120, 123, 123, 131, 131, 143, 143, 145, 145, 153, 153, 163, 163, 166, 166, 174, 174, 175, 175, 182, 182, 187, 187, 200, 200, 213, 213]}, "dispersion_cm-1": {"(ζ, 0, 0)": {"ζ = 0": [0, 0, 0, 10, 42, 58, 65, 68, 74, 76, 81, 90, 91, 91, 94, 102, 119, 120, 131, 132, 134, 143, 146, 147, 148, 152, 154, 154, 155, 159, 161, 169, 169, 179, 184, 187, 200, 201, 213, 229, 232, 242], "ζ = 1/2*": [48, 51, 68, 71, 74, 74, 75, 80, 89, 89, 100, 100, 103, 104, 111, 118, 125, 135, 135, 136, 140, 142, 144, 145, 149, 151, 159, 166, 167, 169, 170, 173, 174, 175, 175, 181, 189, 191, 203, 204, 208, 213], "ζ = 1": [23, 47, 48, 50, 57, 60, 61, 64, 66, 69, 69, 73, 77, 81, 97, 103, 121, 125, 128, 130, 135, 138, 139, 142, 148, 150, 151, 157, 158, 160, 163, 164, 167, 172, 182, 187, 200, 208, 224, 230, 231, 231]}, "(0, ζ, 0)": {"ζ = 0": [0, 0, 0, 10, 42, 58, 67, 68, 73, 76, 81, 90, 91, 91, 94, 102, 120, 121, 130, 132, 134, 143, 146, 147, 148, 152, 154, 155, 156, 159, 160, 161, 169, 179, 184, 187, 200, 201, 213, 226, 232, 240], "ζ = 1/2*": [26, 35, 39, 47, 51, 52, 52, 59, 64, 72, 77, 83, 86, 88, 94, 109, 118, 129, 130, 131, 132, 141, 143, 144, 148, 152, 155, 156, 157, 159, 159, 161, 170, 176, 183, 187, 191, 213, 215, 226, 232, 237], "ζ = 1": [23, 47, 48, 50, 57, 60, 61, 64, 66, 69, 69, 73, 77, 81, 97, 103, 121, 125, 128, 130, 135, 138, 139, 142, 148, 150, 151, 157, 158, 160, 163, 164, 167, 172, 182, 187, 200, 208, 224, 230, 231, 231]}, "(0, 0, ζ)": {"ζ = 0": [0, 0, 0, 24, 42, 58, 65, 68, 73, 81, 83, 90, 91, 91, 94, 107, 119, 120, 130, 132, 134, 143, 146, 148, 149, 152, 154, 154, 155, 156, 159, 161, 169, 169, 179, 184, 192, 200, 213, 229, 232, 255], "ζ = 1/4*": [13, 13, 24, 26, 37, 61, 62, 64, 72, 73, 88, 88, 91, 93, 101, 105, 115, 118, 131, 132, 138, 144, 145, 147, 149, 150, 154, 155, 157, 158, 159, 161, 169, 170, 178, 180, 198, 202, 211, 219, 240, 253], "ζ = 1/2": [22, 22, 26, 26, 48, 48, 63, 63, 67, 67, 92, 92, 93, 93, 104, 104, 114, 114, 131, 131, 143, 143, 146, 146, 148, 148, 155, 155, 158, 158, 161, 161, 170, 170, 176, 176, 206, 206, 209, 209, 248, 248]}}, "density_of_states": {"bin_width_cm-1": 20, "percent_of_modes": [0, 2, 7, 12, 10, 9, 11, 16, 16, 9, 6, 3, 0]}, "mean_frequency_cm-1": 132, "mean_frequency_by_element_cm-1": {"Sr": 105, "Y": 143, "Se": 133}, "debye_temperature_of_the_mean_frequency_K": 254, "widest_gap_cm-1": 0, "zero_point_energy_meV_per_atom": 24.6, "vibrational_free_energy_meV_per_atom": {"50 K": 24, "100 K": 18, "200 K": -5, "298 K": -40, "600 K": -192, "1000 K": -453}, "vibrational_entropy_J_per_K_mol_atoms": {"50 K": 5.2, "100 K": 15.1, "200 K": 29.6, "298 K": 39.0, "600 K": 56.1, "1000 K": 68.8}, "isochoric_heat_capacity_J_per_K_mol_atoms": {"50 K": 9.7, "100 K": 18.3, "200 K": 22.9, "298 K": 24.0, "600 K": 24.7, "1000 K": 24.9}, "isochoric_specific_heat_at_298_K_J_per_g_K": 0.289, "mean_on_site_force_constant_N_per_m": {"Sr": 67, "Y": 123, "Se": 94}, "rms_displacement_along_one_axis_at_298_K_Å": null, "rms_displacement_along_one_axis_at_0_K_Å": null, "rms_displacement_by_axis_at_298_K_Å": null}, "structure": {"cell": {"a": 4.111, "b": 13.48, "c": 13.97}, "sites": [["Sr", "4c", 0, 0.1124, 0.25], ["Y", "8f", 0, 0.3655, 0.0687], ["Se", "4a", 0, 0, 0], ["Se", "4c", 0, 0.4478, 0.25], ["Se", "8f", 0, 0.2712, 0.616]], "relaxed_in": "r²SCAN+rVV10", "starting_structure": "a calculated one from the Alexandria database"}, "ground_state": {"method": "r²SCAN+rVV10", "program": "dft", "energy_above_hull_meV_per_atom": 13, "magnetic_order": "none"}, "notes_on_the_results": {"notes": ["The zone's boundary is listed only where a wave doubles the cell. The softest mode there has 57% of its kinetic energy on Se, 31% on Y and 12% on Sr, and moves the atoms mostly along b. Se moves furthest.", "The spectrum has no gap wider than 6 cm⁻¹.", "A mode at Γ or on the zone's boundary is too soft, beside the calculation's noise, to be sure of its frequency or that it's real, so the displacements are unsettled and may be far off, and the sums at 50 to 200 K are less sure than the rest.", "The remaining notes are on the crystal's structure and ground state.", "The crystal lies 13 meV per atom above another structure of this formula, one from the Materials Project in space group Pnma."]}, "run_times": {"this_property": ["r²SCAN+rVV10 single point, 63 runs: from 12 s (14 atoms, 64 k-points) to 81 s (28 atoms, 32 k-points) on 16 vCPUs, summing to 31 min.", "r²SCAN DFPT permittivity and Born charges with their ground state (14 atoms, 48 k-points, further k-points of its own for the field's response): 58 s on 16 vCPUs (AMD EPYC).", "phonopy, phonon spectrum and thermal properties from given force constants (14 atoms): 5 s on 4 vCPUs (Intel Xeon).", "phonopy, phonon density of states from given force constants (14 atoms): 3 s on 4 vCPUs (Intel Xeon).", "phonopy, phonon dispersion from given force constants (14 atoms): 2 s on 4 vCPUs (Intel Xeon).", "Together these used 8.4 vCPU-hours."]}}